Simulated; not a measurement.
{"series": "On fluorinated monoclinic ZrO₂(-111), with 18.0 F per nm², SiL₄ hands one L to one Zr atom, and leaves with one of the surface's halogen atoms", "what_changes": "the ligand L", "about": "These values are gathered from the members' own records, and the series may have further members that aren't given here. A pair of members is compared in the methods that have both. The methods disagree on it if two put it in opposite orders, each by more than any stated margin, and it's otherwise too close to tell if one is within that margin. Signs are counted likewise. A percentage is null where the mean size is within the margin. Agreement between methods doesn't show that they're right.", "quantities": [{"quantity": "the barrier from the lowest earlier minimum on the surface to the saddle, in eV", "methods_and_checks": ["A model of a step in thermal atomic layer etching. Materials and reagents are varied systematically, so this pair needn't be a known or workable etch. A star marks what is bound to the surface. Each gas is the one written molecule, though some would condense or form dimers, as those of Al and Ga do strongly. Plane-wave PAW DFT on slabs in the DFT code, with no zero-point terms. A learned potential proposed the structures, r²SCAN+rVV10 converged them, and any other method is a single point on those. This sort missed our check against the temperatures at which chlorosilanes begin to exchange Cl for F on fluoride powders, which tests only an order. Over 14 cases, the path's highest point over the free reagent in r²SCAN+rVV10 put 16 of 22 like pairs (73%) in the measured order, where the mark was 75% and chance gives 50%. No other reagent or sort of surface was tested. Si(CH₃)₄, which doesn't react, lay above SiCl₄ on 5 of the 5 fluorides that have both values, where the mark was 5 of 6. No single step's measured barrier was found. RPBE has no dispersion term, so can put a state that dispersion binds, as it does a large adsorbed molecule, far too high. The methods' agreement is therefore also counted without it. A search with twice the effort and another seed led DFT to a highest saddle or a product over 0.1 eV lower in 8 of 28 repeated cases (by up to 1.19 eV), and to another sort of outcome in 3. On bare oxides alone, it found a lower one in 4 of 7. "], "members": [{"member": "Br", "note": "F* + SiBr₄ → Br* + SiFBr₃. Si goes to a terminal F of the same Zr atom. It's on the prepared surface, which can rebuild to a lower form. The path rises with no saddle."}, {"member": "CH₃", "note": "F* + Si(CH₃)₄ → CH₃* + SiF(CH₃)₃. Si goes to a terminal F that isn't bonded to that Zr atom. The path starts after a move of one of the surface's F, whose barrier is unknown. In r²SCAN+rVV10 this path's own products lie 0.2 eV above the saddle. It's on the prepared surface, which can rebuild to a lower form. Its own record lists a doubt.", "r²SCAN+rVV10": 1.59, "HSE06-D3(BJ)": 1.58, "rev-vdW-DF2": 1.63, "RPBE": 2.59, "ωB97M-V": 1.49}, {"member": "Cl", "note": "F* + SiCl₄ → Cl* + SiFCl₃. Si goes to a terminal F that isn't bonded to that Zr atom. The path starts after a move of one of the surface's F, whose barrier is unknown. No path was converged up to one of its minima, so a higher saddle may lie there. It's on the prepared surface, which can rebuild to a lower form. Its own record lists a doubt.", "r²SCAN+rVV10": 0.91, "HSE06-D3(BJ)": 0.98, "rev-vdW-DF2": 1.04, "RPBE": 2.04, "ωB97M-V": 0.83}], "agreement": {"margin": 0.03, "all methods but RPBE": {"on_each_member's_sign": {"agree": 2, "disagree": 0}, "on_each_pair's_order": {"agree": 1, "disagree": 0}}, "all methods": {"on_each_member's_sign": {"agree": 2, "disagree": 0}, "on_each_pair's_order": {"agree": 1, "disagree": 0}}, "HSE06-D3(BJ) against r²SCAN+rVV10": {"on_each_member's_sign": {"agree": 2, "disagree": 0}, "on_each_pair's_order": {"agree": 1, "disagree": 0}, "mean_difference": 0.03, "mean_absolute_difference_as_percent_of_the_mean_size": 3.2, "mean_absolute_difference_in_changes_between_members_as_percent_of_their_mean_size": 11.8}, "rev-vdW-DF2 against r²SCAN+rVV10": {"on_each_member's_sign": {"agree": 2, "disagree": 0}, "on_each_pair's_order": {"agree": 1, "disagree": 0}, "mean_difference": 0.085, "mean_absolute_difference_as_percent_of_the_mean_size": 6.8, "mean_absolute_difference_in_changes_between_members_as_percent_of_their_mean_size": 13.2}, "ωB97M-V against r²SCAN+rVV10": {"on_each_member's_sign": {"agree": 2, "disagree": 0}, "on_each_pair's_order": {"agree": 1, "disagree": 0}, "mean_difference": -0.09, "mean_absolute_difference_as_percent_of_the_mean_size": 7.2, "mean_absolute_difference_in_changes_between_members_as_percent_of_their_mean_size": 2.9}, "RPBE against r²SCAN+rVV10": {"on_each_member's_sign": {"agree": 2, "disagree": 0}, "on_each_pair's_order": {"agree": 1, "disagree": 0}, "mean_difference": 1.06, "mean_absolute_difference_as_percent_of_the_mean_size": 85.2, "mean_absolute_difference_in_changes_between_members_as_percent_of_their_mean_size": 19.1}}}, {"quantity": "the saddle's energy from the gas, in eV", "methods_and_checks": ["A model of a step in thermal atomic layer etching. Materials and reagents are varied systematically, so this pair needn't be a known or workable etch. A star marks what is bound to the surface. Each gas is the one written molecule, though some would condense or form dimers, as those of Al and Ga do strongly. Plane-wave PAW DFT on slabs in the DFT code, with no zero-point terms. A learned potential proposed the structures, r²SCAN+rVV10 converged them, and any other method is a single point on those. This sort missed our check against the temperatures at which chlorosilanes begin to exchange Cl for F on fluoride powders, which tests only an order. Over 14 cases, the path's highest point over the free reagent in r²SCAN+rVV10 put 16 of 22 like pairs (73%) in the measured order, where the mark was 75% and chance gives 50%. No other reagent or sort of surface was tested. Si(CH₃)₄, which doesn't react, lay above SiCl₄ on 5 of the 5 fluorides that have both values, where the mark was 5 of 6. No single step's measured barrier was found. RPBE has no dispersion term, so can put a state that dispersion binds, as it does a large adsorbed molecule, far too high. The methods' agreement is therefore also counted without it. A search with twice the effort and another seed led DFT to a highest saddle or a product over 0.1 eV lower in 8 of 28 repeated cases (by up to 1.19 eV), and to another sort of outcome in 3. On bare oxides alone, it found a lower one in 4 of 7. "], "members": [{"member": "Br", "note": "F* + SiBr₄ → Br* + SiFBr₃. Si goes to a terminal F of the same Zr atom. It's on the prepared surface, which can rebuild to a lower form. The path rises with no saddle."}, {"member": "CH₃", "note": "F* + Si(CH₃)₄ → CH₃* + SiF(CH₃)₃. Si goes to a terminal F that isn't bonded to that Zr atom. The path starts after a move of one of the surface's F, whose barrier is unknown. In r²SCAN+rVV10 this path's own products lie 0.2 eV above the saddle. It's on the prepared surface, which can rebuild to a lower form. Its own record lists a doubt.", "r²SCAN+rVV10": 1.19, "HSE06-D3(BJ)": 1.08, "rev-vdW-DF2": 1.32, "RPBE": 2.87, "ωB97M-V": 1.06}, {"member": "Cl", "note": "F* + SiCl₄ → Cl* + SiFCl₃. Si goes to a terminal F that isn't bonded to that Zr atom. The path starts after a move of one of the surface's F, whose barrier is unknown. No path was converged up to one of its minima, so a higher saddle may lie there. It's on the prepared surface, which can rebuild to a lower form. Its own record lists a doubt.", "r²SCAN+rVV10": 0.46, "HSE06-D3(BJ)": 0.39, "rev-vdW-DF2": 0.69, "RPBE": 2.36, "ωB97M-V": 0.34}], "agreement": {"margin": 0.03, "all methods but RPBE": {"on_each_member's_sign": {"agree": 2, "disagree": 0}, "on_each_pair's_order": {"agree": 1, "disagree": 0}}, "all methods": {"on_each_member's_sign": {"agree": 2, "disagree": 0}, "on_each_pair's_order": {"agree": 1, "disagree": 0}}, "HSE06-D3(BJ) against r²SCAN+rVV10": {"on_each_member's_sign": {"agree": 2, "disagree": 0}, "on_each_pair's_order": {"agree": 1, "disagree": 0}, "mean_difference": -0.09, "mean_absolute_difference_as_percent_of_the_mean_size": 10.9, "mean_absolute_difference_in_changes_between_members_as_percent_of_their_mean_size": 5.5}, "rev-vdW-DF2 against r²SCAN+rVV10": {"on_each_member's_sign": {"agree": 2, "disagree": 0}, "on_each_pair's_order": {"agree": 1, "disagree": 0}, "mean_difference": 0.18, "mean_absolute_difference_as_percent_of_the_mean_size": 21.8, "mean_absolute_difference_in_changes_between_members_as_percent_of_their_mean_size": 13.7}, "ωB97M-V against r²SCAN+rVV10": {"on_each_member's_sign": {"agree": 2, "disagree": 0}, "on_each_pair's_order": {"agree": 1, "disagree": 0}, "mean_difference": -0.125, "mean_absolute_difference_as_percent_of_the_mean_size": 15.2, "mean_absolute_difference_in_changes_between_members_as_percent_of_their_mean_size": 1.4}, "RPBE against r²SCAN+rVV10": {"on_each_member's_sign": {"agree": 2, "disagree": 0}, "on_each_pair's_order": {"agree": 1, "disagree": 0}, "mean_difference": 1.79, "mean_absolute_difference_as_percent_of_the_mean_size": 217.0, "mean_absolute_difference_in_changes_between_members_as_percent_of_their_mean_size": 30.1}}}, {"quantity": "the adsorption energy, in eV", "methods_and_checks": ["A model of a step in thermal atomic layer etching. Materials and reagents are varied systematically, so this pair needn't be a known or workable etch. A star marks what is bound to the surface. Each gas is the one written molecule, though some would condense or form dimers, as those of Al and Ga do strongly. Plane-wave PAW DFT on slabs in the DFT code, with no zero-point terms. A learned potential proposed the structures, r²SCAN+rVV10 converged them, and any other method is a single point on those. This sort missed our check against the temperatures at which chlorosilanes begin to exchange Cl for F on fluoride powders, which tests only an order. Over 14 cases, the path's highest point over the free reagent in r²SCAN+rVV10 put 16 of 22 like pairs (73%) in the measured order, where the mark was 75% and chance gives 50%. No other reagent or sort of surface was tested. Si(CH₃)₄, which doesn't react, lay above SiCl₄ on 5 of the 5 fluorides that have both values, where the mark was 5 of 6. No single step's measured barrier was found. RPBE has no dispersion term, so can put a state that dispersion binds, as it does a large adsorbed molecule, far too high. The methods' agreement is therefore also counted without it. A search with twice the effort and another seed led DFT to a highest saddle or a product over 0.1 eV lower in 8 of 28 repeated cases (by up to 1.19 eV), and to another sort of outcome in 3. On bare oxides alone, it found a lower one in 4 of 7. "], "members": [{"member": "Br", "note": "F* + SiBr₄ → Br* + SiFBr₃. It's on the prepared surface, which can rebuild to a lower form. Its own record lists a doubt.", "r²SCAN+rVV10": -0.51, "HSE06-D3(BJ)": -0.71, "rev-vdW-DF2": -0.39, "RPBE": 0.39, "ωB97M-V": -0.56}, {"member": "CH₃", "note": "F* + Si(CH₃)₄ → CH₃* + SiF(CH₃)₃. It's on the prepared surface, which can rebuild to a lower form. Its own record lists a doubt.", "r²SCAN+rVV10": -0.39, "HSE06-D3(BJ)": -0.5, "rev-vdW-DF2": -0.32, "RPBE": 0.28, "ωB97M-V": -0.43}, {"member": "Cl", "note": "F* + SiCl₄ → Cl* + SiFCl₃. It's on the prepared surface, which can rebuild to a lower form. Its own record lists a doubt.", "r²SCAN+rVV10": -0.45, "HSE06-D3(BJ)": -0.59, "rev-vdW-DF2": -0.35, "RPBE": 0.32, "ωB97M-V": -0.49}], "agreement": {"margin": 0.03, "all methods but RPBE": {"on_each_member's_sign": {"agree": 3, "disagree": 0}, "on_each_pair's_order": {"agree": 2, "disagree": 0, "too_close_to_tell": 1}}, "all methods": {"on_each_member's_sign": {"agree": 0, "disagree": 3}, "on_each_pair's_order": {"agree": 0, "disagree": 3}}, "HSE06-D3(BJ) against r²SCAN+rVV10": {"on_each_member's_sign": {"agree": 3, "disagree": 0}, "on_each_pair's_order": {"agree": 3, "disagree": 0}, "mean_difference": -0.15, "mean_absolute_difference_as_percent_of_the_mean_size": 33.3, "mean_absolute_difference_in_changes_between_members_as_percent_of_their_mean_size": 75.0}, "rev-vdW-DF2 against r²SCAN+rVV10": {"on_each_member's_sign": {"agree": 3, "disagree": 0}, "on_each_pair's_order": {"agree": 2, "disagree": 0, "too_close_to_tell": 1}, "mean_difference": 0.0967, "mean_absolute_difference_as_percent_of_the_mean_size": 21.5, "mean_absolute_difference_in_changes_between_members_as_percent_of_their_mean_size": 41.7}, "ωB97M-V against r²SCAN+rVV10": {"on_each_member's_sign": {"agree": 3, "disagree": 0}, "on_each_pair's_order": {"agree": 3, "disagree": 0}, "mean_difference": -0.0433, "mean_absolute_difference_as_percent_of_the_mean_size": 9.6, "mean_absolute_difference_in_changes_between_members_as_percent_of_their_mean_size": 8.3}, "RPBE against r²SCAN+rVV10": {"on_each_member's_sign": {"agree": 0, "disagree": 3}, "on_each_pair's_order": {"agree": 0, "disagree": 3}, "mean_difference": 0.78, "mean_absolute_difference_as_percent_of_the_mean_size": 173.3, "mean_absolute_difference_in_changes_between_members_as_percent_of_their_mean_size": 191.7}}}, {"quantity": "the reaction energy, in eV", "methods_and_checks": ["A model of a step in thermal atomic layer etching. Materials and reagents are varied systematically, so this pair needn't be a known or workable etch. A star marks what is bound to the surface. Each gas is the one written molecule, though some would condense or form dimers, as those of Al and Ga do strongly. Plane-wave PAW DFT on slabs in the DFT code, with no zero-point terms. A learned potential proposed the structures, r²SCAN+rVV10 converged them, and any other method is a single point on those. This sort missed our check against the temperatures at which chlorosilanes begin to exchange Cl for F on fluoride powders, which tests only an order. Over 14 cases, the path's highest point over the free reagent in r²SCAN+rVV10 put 16 of 22 like pairs (73%) in the measured order, where the mark was 75% and chance gives 50%. No other reagent or sort of surface was tested. Si(CH₃)₄, which doesn't react, lay above SiCl₄ on 5 of the 5 fluorides that have both values, where the mark was 5 of 6. No single step's measured barrier was found. RPBE has no dispersion term, so can put a state that dispersion binds, as it does a large adsorbed molecule, far too high. The methods' agreement is therefore also counted without it. A search with twice the effort and another seed led DFT to a highest saddle or a product over 0.1 eV lower in 8 of 28 repeated cases (by up to 1.19 eV), and to another sort of outcome in 3. On bare oxides alone, it found a lower one in 4 of 7. "], "members": [{"member": "Br", "note": "F* + SiBr₄ → Br* + SiFBr₃. It's on the prepared surface, which can rebuild to a lower form. The surface after is in the lowest form that was found with the ligand on that atom, and not the path's own. Its own record lists a doubt.", "r²SCAN+rVV10": -0.13, "rev-vdW-DF2": -0.05, "RPBE": 0.15, "HSE06-D3(BJ)": -0.15, "ωB97M-V": -0.11}, {"member": "CH₃", "note": "F* + Si(CH₃)₄ → CH₃* + SiF(CH₃)₃. It's on the prepared surface, which can rebuild to a lower form. The surface after is in the lowest form that was found with the ligand on that atom, and not the path's own. Its own record lists a doubt.", "r²SCAN+rVV10": 0.67, "rev-vdW-DF2": 0.71, "RPBE": 0.85, "HSE06-D3(BJ)": 0.62, "ωB97M-V": 0.65}, {"member": "Cl", "note": "F* + SiCl₄ → Cl* + SiFCl₃. It's on the prepared surface, which can rebuild to a lower form. Its own record lists a doubt.", "r²SCAN+rVV10": -0.14, "HSE06-D3(BJ)": -0.16, "rev-vdW-DF2": -0.08, "RPBE": 0.09, "ωB97M-V": -0.12}], "agreement": {"margin": 0.03, "all methods but RPBE": {"on_each_member's_sign": {"agree": 3, "disagree": 0}, "on_each_pair's_order": {"agree": 2, "disagree": 0, "too_close_to_tell": 1}}, "all methods": {"on_each_member's_sign": {"agree": 1, "disagree": 2}, "on_each_pair's_order": {"agree": 2, "disagree": 0, "too_close_to_tell": 1}}, "rev-vdW-DF2 against r²SCAN+rVV10": {"on_each_member's_sign": {"agree": 3, "disagree": 0}, "on_each_pair's_order": {"agree": 2, "disagree": 0, "too_close_to_tell": 1}, "mean_difference": 0.06, "mean_absolute_difference_as_percent_of_the_mean_size": 19.1, "mean_absolute_difference_in_changes_between_members_as_percent_of_their_mean_size": 4.9}, "HSE06-D3(BJ) against r²SCAN+rVV10": {"on_each_member's_sign": {"agree": 3, "disagree": 0}, "on_each_pair's_order": {"agree": 2, "disagree": 0, "too_close_to_tell": 1}, "mean_difference": -0.03, "mean_absolute_difference_as_percent_of_the_mean_size": 9.6, "mean_absolute_difference_in_changes_between_members_as_percent_of_their_mean_size": 3.7}, "ωB97M-V against r²SCAN+rVV10": {"on_each_member's_sign": {"agree": 3, "disagree": 0}, "on_each_pair's_order": {"agree": 2, "disagree": 0, "too_close_to_tell": 1}, "mean_difference": 0.00667, "mean_absolute_difference_as_percent_of_the_mean_size": 6.4, "mean_absolute_difference_in_changes_between_members_as_percent_of_their_mean_size": 4.9}, "RPBE against r²SCAN+rVV10": {"on_each_member's_sign": {"agree": 1, "disagree": 2}, "on_each_pair's_order": {"agree": 2, "disagree": 0, "too_close_to_tell": 1}, "mean_difference": 0.23, "mean_absolute_difference_as_percent_of_the_mean_size": 73.4, "mean_absolute_difference_in_changes_between_members_as_percent_of_their_mean_size": 12.3}}}]}